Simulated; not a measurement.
{"formula": "LiIO3", "space_group": "P6_3", "property": "the electronic permittivity and Born charges in a chosen functional, on the same structure", "method": {"name": "the electrons' response, starting from the crystal as relaxed in r²SCAN", "program": "our DFT code", "settings": {"functional": "hse06"}, "run_in": "HSE06", "as_run": ["Our DFT code calculated the response to a field by perturbation theory in HSE06, on the structure from r²SCAN."], "by_quantity": ["birefringence: HSE06, on the structure from r²SCAN, of the electrons alone, at long wavelengths; in size", "electronic permittivity: HSE06, on the structure from r²SCAN", "refractive index: HSE06, on the structure from r²SCAN, of the electrons alone, at long wavelengths"], "in_general": "Perturbation theory in the chosen functional, with no U, gives the electrons' response to a uniform field, with local fields and exchange and correlation. The structure and magnetic order stay the ground state's, so a difference between functionals is the electrons' alone. Against about 20 crystals' measurements, the mean permittivity in PBEsol was typically 10% high, in r²SCAN 4% high and in HSE06 2% off, more at narrow gaps. Our DFT code, or in a repeat VASP, gives the permittivity and the Born charges, and our own scripts impose the crystal's symmetry and the charges' sum rule, and take square roots for the indices."}, "notes": ["Our DFT code calculated the response to a field by perturbation theory in HSE06, on the structure from r²SCAN."], "values": {"electronic_permittivity_in_HSE06": 3.29, "refractive_index_in_HSE06": 1.813, "birefringence_in_HSE06": 0.134}, "structure": {"cell": {"a": 5.476, "c": 5.144}, "sites": [["Li", "2a", 0, 0, 0], ["I", "2b", "1/3", "2/3", 0.0727], ["O", "6c", 0.0956, 0.7552, 0.2385]], "relaxed_in": "r²SCAN", "starting_structure": "a measured one from the Crystallography Open Database"}, "notes_on_the_results": {"notes": ["Electronic permittivity ε∞, with the ions held: 3.45 in the plane of a and b and 2.97 along c, with a mean of 3.29. Well below the gap and above the vibrations, the mean gives a refractive index of 1.813, and the birefringence is 0.134, with the lower index for a field along c.", "Born charges in e, as means over directions: Li +1.33 (principal values +1.09, +1.44 and +1.44), I +3.40 (principal values +2.92, +3.63 and +3.63), O −1.57 (principal values −2.46, −1.32 and −0.94)."]}, "run_times": {"this_calculation": ["Our DFT code, HSE06 single point (10 atoms, 3×3×3 k-mesh): 8 s on 16 vCPUs (AMD EPYC).", "Our DFT code, HSE06 DFPT permittivity and Born charges with their ground state (10 atoms, 3×3×3 k-mesh, 4×4×4 k-mesh for the field's response in a reduced basis, 8×8×8 k-mesh for the sum of the electric susceptibility, 3×3×3 k-mesh for the exact exchange in that response): 5.7 min on 16 vCPUs (AMD EPYC).", "Together these used 93 vCPU-minutes."]}}